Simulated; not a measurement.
{"formula": "Ag4InF7", "space_group": "P-1", "property": "infrared spectrum", "method": {"name": "r²SCAN, from the harmonic vibrations at Γ and the Born charges", "program": "dft", "known_error": "In our tests of r²SCAN on 200 measured infrared and Raman lines of 41 crystals, half of the frequencies were within 1.6% and nine in ten within 7%, soft ones worst, but no intensity was compared with a measurement."}, "notes": ["By symmetry, the optical modes are 15Ag, seen in Raman spectra alone; and 18Au, seen in infrared spectra alone.", "Only a few kinds of bond are examined in naming a mode's motion, so it may also stretch others.", "The lines are at their harmonic, transverse frequencies. Stability away from Γ wasn't calculated. Intensities are areas, averaged over directions and for a mole of the formula as it's written. A relative one has the largest as 100, and is null where symmetry forbids the line. Only the main shares of the kinetic energy are given.", "The remaining notes are on the crystal's structure and ground state.", "r²SCAN puts Cu's and Ag's filled d levels too high, so such a compound's gap is typically 1 to 2 eV too narrow, and can close."], "caution": "The crystal's structure or ground state is in some doubt; see the notes after the results.", "structure": {"cell": {"a": 4.141, "b": 5.452, "c": 8.52, "alpha": 90.06, "beta": 97.98, "gamma": 114.43}, "sites": [["Ag", "2i", 0.3044, 0.6512, 0.7035], ["Ag", "2i", 0.52, 0.1956, 0.6236], ["In", "1a", 0, 0, 0], ["F", "1d", 0.5, 0, 0], ["F", "2i", -0.0067, 0.8282, 0.2185], ["F", "2i", 0.2355, 0.3676, 0.1292], ["F", "2i", -0.125, 0.702, 0.5402]], "relaxed_in": "r²SCAN", "starting_structure": "a calculated one from the Alexandria database"}, "values": {"infrared_active_lines": 18, "strongest_line_cm-1": 354, "its_intensity_km_per_mol": 505, "total_intensity_km_per_mol": 2353, "highest_polar_longitudinal_frequency_cm-1": 581, "lines": [{"frequency_cm-1": 38, "symmetry": "Au", "relative_intensity": 22, "raman_active": false, "kinetic_energy": "F 45%, Ag 31%, In 24%"}, {"frequency_cm-1": 39, "symmetry": "Ag", "relative_intensity": null, "raman_active": true, "kinetic_energy": "Ag 96%"}, {"frequency_cm-1": 50, "symmetry": "Ag", "relative_intensity": null, "raman_active": true, "kinetic_energy": "Ag 95%"}, {"frequency_cm-1": 52, "symmetry": "Au", "relative_intensity": 15, "raman_active": false, "kinetic_energy": "Ag 69%, F 19%"}, {"frequency_cm-1": 64, "symmetry": "Au", "relative_intensity": 11, "raman_active": false, "kinetic_energy": "Ag 57%, F 29%"}, {"frequency_cm-1": 69, "symmetry": "Ag", "relative_intensity": null, "raman_active": true, "kinetic_energy": "Ag 85%"}, {"frequency_cm-1": 70, "symmetry": "Au", "relative_intensity": 15, "raman_active": false, "kinetic_energy": "F 65%, In 23%"}, {"frequency_cm-1": 74, "symmetry": "Ag", "relative_intensity": null, "raman_active": true, "kinetic_energy": "Ag 95%"}, {"frequency_cm-1": 83, "symmetry": "Au", "relative_intensity": 13, "raman_active": false, "kinetic_energy": "F 50%, Ag 38%"}, {"frequency_cm-1": 101, "symmetry": "Ag", "relative_intensity": null, "raman_active": true, "kinetic_energy": "Ag 61%, F 39%"}, {"frequency_cm-1": 103, "symmetry": "Au", "relative_intensity": 16, "raman_active": false, "kinetic_energy": "Ag 53%, F 36%"}, {"frequency_cm-1": 105, "symmetry": "Au", "relative_intensity": 15, "raman_active": false, "kinetic_energy": "F 90%"}, {"frequency_cm-1": 112, "symmetry": "Ag", "relative_intensity": null, "raman_active": true, "kinetic_energy": "F 62%, Ag 38%"}, {"frequency_cm-1": 119, "symmetry": "Au", "relative_intensity": 5, "raman_active": false, "kinetic_energy": "Ag 74%, F 25%"}, {"frequency_cm-1": 121, "symmetry": "Ag", "relative_intensity": null, "raman_active": true, "kinetic_energy": "Ag 71%, F 29%"}, {"frequency_cm-1": 135, "symmetry": "Au", "relative_intensity": 5, "raman_active": false, "kinetic_energy": "F 78%, Ag 15%"}, {"frequency_cm-1": 143, "symmetry": "Au", "relative_intensity": 7, "raman_active": false, "kinetic_energy": "F 74%, In 21%"}, {"frequency_cm-1": 144, "symmetry": "Ag", "relative_intensity": null, "raman_active": true, "kinetic_energy": "F 93%"}, {"frequency_cm-1": 161, "symmetry": "Au", "relative_intensity": 12, "raman_active": false, "kinetic_energy": "F 57%, In 37%"}, {"frequency_cm-1": 166, "symmetry": "Ag", "relative_intensity": null, "raman_active": true, "kinetic_energy": "F 95%"}, {"frequency_cm-1": 178, "symmetry": "Ag", "relative_intensity": null, "raman_active": true, "kinetic_energy": "F 85%, Ag 15%"}, {"frequency_cm-1": 183, "symmetry": "Au", "relative_intensity": 19, "raman_active": false, "kinetic_energy": "F 67%, In 25%"}, {"frequency_cm-1": 198, "symmetry": "Ag", "relative_intensity": null, "raman_active": true, "kinetic_energy": "F 93%"}, {"frequency_cm-1": 209, "symmetry": "Au", "relative_intensity": 29, "raman_active": false, "kinetic_energy": "F 80%"}, {"frequency_cm-1": 264, "symmetry": "Au", "relative_intensity": 22, "raman_active": false, "kinetic_energy": "F 84%"}, {"frequency_cm-1": 266, "symmetry": "Ag", "relative_intensity": null, "raman_active": true, "kinetic_energy": "F 90%"}, {"frequency_cm-1": 338, "symmetry": "Ag", "relative_intensity": null, "raman_active": true, "kinetic_energy": "F 90%"}, {"frequency_cm-1": 354, "symmetry": "Au", "relative_intensity": 100, "raman_active": false, "kinetic_energy": "F 88%"}, {"frequency_cm-1": 357, "symmetry": "Ag", "relative_intensity": null, "raman_active": true, "kinetic_energy": "F 96%", "motion": "stretches In–F"}, {"frequency_cm-1": 425, "symmetry": "Au", "relative_intensity": 44, "raman_active": false, "kinetic_energy": "F 84%, In 16%", "motion": "stretches In–F"}, {"frequency_cm-1": 460, "symmetry": "Au", "relative_intensity": 74, "raman_active": false, "kinetic_energy": "F 79%, In 21%", "motion": "stretches In–F"}, {"frequency_cm-1": 468, "symmetry": "Ag", "relative_intensity": null, "raman_active": true, "kinetic_energy": "F 99%", "motion": "stretches In–F"}, {"frequency_cm-1": 561, "symmetry": "Au", "relative_intensity": 42, "raman_active": false, "kinetic_energy": "F 90%", "motion": "stretches In–F"}]}, "ground_state": {"method": "r²SCAN", "program": "dft", "energy_above_hull_meV_per_atom": 48, "magnetic_order": "none"}, "notes_on_the_results": {"notes": ["The Born charges, as means over directions and each element's atoms, are 1.32 for Ag, 3.45 for In and −1.25 for F. A line's dipole needn't follow from the mean Born charges, since their principal values run from 0.99 to 1.71 for Ag, from 2.86 to 4.23 for In and from −1.94 to −0.67 for F.", "The remaining notes are on the crystal's structure and ground state.", "The crystal's relaxation moved far from the starting structure."]}, "run_times": {"this_property": ["r²SCAN DFPT Γ-point phonons, permittivity and Born charges with their ground state (12 atoms, 224 k-points, further k-points of its own for the field's response): 4.7 min on 16 vCPUs (AMD EPYC)."]}}